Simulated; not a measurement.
{"fragment": "H", "formula": "H", "covered_by": "CH2CHCH2*, 3 in the cell, or 2.7 a nm²", "face": "Mo(110)", "about": "Part of a network of reactions for the thermal atomic layer deposition of Mo on itself. The slab was cut from the crystal at rev-vdW-DF2's lattice (a = 3.149 Å), and is 6.7 Å thick, with its lowest 50% of atoms held. In rev-vdW-DF2's tests of this slab with Cl, CO and an adatom, a finer k-mesh than the energies' moved an energy of adsorption by up to 0.03 eV (1.5%), a wider cell (where the site was the same) by 0.02 eV (0.8%), and more held layers by 0.02 eV (0.9%), where the percentages are of those energies' mean size. ", "method": "Plane-wave PAW DFT in our DFT code. rev-vdW-DF2 made the structures and vibrations, from starts that learned potentials proposed, and r²SCAN+rVV10, optB88-vdW and RPBE are single points on those structures. optB88-vdW is close kin to rev-vdW-DF2, so their agreement shows little. RPBE has no dispersion, so it binds large fragments too weakly, to the slab and to each other. A star marks what is adsorbed. Energies are electronic, with no zero-point energy unless they say so. PET-MAD ran with D3 dispersion. The slab is Mo64, with its lowest 32 atoms held, in a cell of 1.12 nm² by 22.5 Å, with a dipole correction. Its k-mesh is 2×2 shifted for structures and 3×3 for energies, which are extrapolated from a Gaussian smearing of 0.2 eV. Each energy had a search for lower electronic states. rev-vdW-DF2's also tested for a magnet, and the other methods have spin only where it found one. In a bond or a structure the slab's atoms are marked (s) and the layer's (l), and z is from the slab's highest atom under the layer alone. Atoms count as bonded within 1.22 times the sum of their covalent radii plus 0.1 Å, and hollows of different stacking aren't told apart. Wavenumbers are with the slab held still, so by the reduced mass the stretch of a bond to one of its atoms is too low, by up to about half where that atom is much the lighter. The layer is held still too, so the stretch of a heavy atom's bond to one of its light atoms can be several times too low. The layer's copies are spectators, and whatever the equation names is added to them. Every structure has that same count, which stay whole on the slab but are arranged anew, and its energy is taken against the layer alone, as its own search arranged it, which needn't be the lowest way. What is added can squeeze the spectators into the rest of a small cell, which can cost more than on a wide face at this coverage. Only a metal atom that is added, bare or in a complex, may bond to spectators, and not if one of its ligands is their like. Any other bond to one counts as another species, and so as another step. Whether such a layer would form, or last at a process's temperature, isn't tested here.", "the_layer_alone_in_rev-vdW-DF2": {"copies_by_their_bonds": {"C to 1 Mo; C to 2 Mo; C to 3 Mo; H to 1 Mo (×2)": 2, "C to 1 Mo; C to 3 Mo (×2); H to 1 Mo (×2)": 1}}, "known_errors": ["Against 9 binding energies of H, O and small molecules on Ru, Rh and Ir, derived from measurements, the mean absolute error was 0.33 eV (29% of the mean size) in rev-vdW-DF2, 0.49 (43%) in r²SCAN+rVV10, 0.33 (29%) in optB88-vdW and 0.29 (25%) in RPBE. In rev-vdW-DF2, all of them were too strong. RPBE's error is mostly that of NH₃ and two alkanes, which it binds too weakly or not at all. In rev-vdW-DF2, 7 differences between them of over 0.2 eV (0.61 on average) were 25% off, and 100% had the right sign. So rev-vdW-DF2 missed our pass mark (0.2 eV and 25%, with differences under 50% off and 85% right in sign). Trends between faces are barely tested. No measured case had a halogen, a precursor or a large ligand, or was on Mo or a compound.", "That check is of clean faces. Among spectators only two values were checked, water's binding among O on Ru and CO's barrier to burning among O on Rh (with 0.44 of a layer, against the measured 0.5), and the mean absolute error was 0.18 eV (20% of the mean size) in rev-vdW-DF2, 0.33 (37%) in r²SCAN+rVV10, 0.18 (21%) in optB88-vdW and 0.27 (30%) in RPBE. These are too few for a pass.", "A lower arrangement may exist. A fragment that is no step's reactant has seldom had such a start.", "Of 161 random states and tops on covered faces, a search twice as long from another seed found one lower by over 0.1 eV for 29 (18%), by 1.12 eV at most, and only a higher one for 25. It found one for 1 of the 2 that had none.", "In 14 random cases with no spin in the narrower cells, VASP's r²SCAN+rVV10 gave the saddles' heights over their two ends within 0.008 eV of this program's on average (1.0% of their mean size), and 0.04 eV at worst."], "search": "The learned potential PET-MAD relaxed 56 starts, and then 32 changes to the lowest. Another learned potential relaxed the lowest again. DFT relaxed 3 of the proposed structures.", "reaction": "0.5 H2(g) → H*", "its_energy_eV": {"covered": {"rev-vdW-DF2": -0.71, "r²SCAN+rVV10": -0.82, "optB88-vdW": -0.67, "RPBE": -0.58, "range": "0.24 eV, 35% of their mean size (0.15 eV without RPBE)", "signs": "agree"}, "clean": {"rev-vdW-DF2": -0.7, "r²SCAN+rVV10": -0.81, "optB88-vdW": -0.67, "RPBE": -0.58}}, "rise_from_the_clean_face_eV": {"rev-vdW-DF2": 0.0, "r²SCAN+rVV10": -0.01, "optB88-vdW": 0.0, "RPBE": 0.0, "range": "0.01 eV, of values near zero (0.01 eV without RPBE)", "signs": "too near zero to tell"}, "in_rev-vdW-DF2": {"bonded": "H to 3 Mo", "bonded_on_the_clean_face": "H to 3 Mo", "bonds_to_the_slab_Å": {"H1–Mo(s)": [1.95, 2.03, 2.04]}, "bader_charge_e": -0.47, "work_function_eV": {"the_layer_alone": 3.64, "with_it": 3.63}, "wavenumbers_cm-1": "751 822 1120", "to_the_nearest_spectators_Å": ["H1–H(l) 2.87", "H1–H(l) 3.05", "H1–H(l) 3.55"], "structure_Å": "H1 0.00 0.00 1.02; Mo(s) -1.44 -0.92 -0.10; Mo(s) 0.33 1.67 -0.08; Mo(s) 1.29 -0.91 -0.12; H(l) -1.77 -1.88 2.27; H(l) 0.67 2.69 2.29; H(l) -3.16 1.07 2.22"}, "run_times": ["a search for a fragment's layers with the learned potential PET-MAD (128 atoms): 2,305 s on 16 vCPUs (AMD EPYC).", "anneals by molecular dynamics, and relaxations with a learned potential, and not DFT (88 atoms): 115 s on one shared H100.", "relaxations with a learned potential, and not DFT, 2 runs (88 to 89 atoms): 1 s each on one shared H100.", "rev-vdW-DF2 relaxation of a slab in our DFT code, 7 runs (88 to 89 atoms): 65 to 101 s each on 16 vCPUs (AMD EPYC).", "rev-vdW-DF2 single point on a slab in our DFT code, with a search for lower electronic states, 4 runs (88 to 89 atoms): 32 to 379 s each on 16 vCPUs (AMD EPYC).", "a search for a fragment's poses with the learned potential PET-MAD (65 atoms): 28 s on 16 vCPUs (AMD EPYC).", "a search for a fragment's poses among spectators with the learned potential PET-MAD (89 atoms): 183 s on 16 vCPUs (AMD EPYC).", "r²SCAN+rVV10 single point on a slab in our DFT code, with a search for lower electronic states, 2 runs (88 to 89 atoms): 117 to 195 s each on 16 vCPUs (AMD EPYC).", "optB88-vdW single point on a slab in our DFT code, with a search for lower electronic states, 2 runs (88 to 89 atoms): 44 to 58 s each on 16 vCPUs (AMD EPYC).", "RPBE single point on a slab in our DFT code, with a search for lower electronic states, 2 runs (88 to 89 atoms): 41 to 60 s each on 16 vCPUs (AMD EPYC).", "rev-vdW-DF2 force constants of an adsorbate by finite differences in our DFT code (89 atoms): 129 s on 16 vCPUs (AMD EPYC)."]}